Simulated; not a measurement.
{"material": "amorphous P₀.₈Y₀.₂O₂.₃ on GaN", "family": "amorphous insulators on GaN and silicon carbide", "design": {"channel": "GaN", "host": "P", "guest": "Y", "share": 0.2, "nitrogen": 0}, "what": "one cell of amorphous P₀.₈Y₀.₂O₂.₃", "formula": "Y7O78P27", "method": "Quenched from the melt with the learned potential PET-MAD, which also gave the vibrations, and relaxed with its cell in r²SCAN (our DFT code). The gap with vibrations is from one snapshot, so its difference from the gap at rest is noisy. A gap is at Γ. It passes over one filled level for every 20 anions, and up to as many empty ones that are spread over fewer than ten atoms. The optical permittivity is from r²SCAN in VASP.", "check_against_measurements": {"summary": "Barriers for holes were compared with 18 photoemission values from three groups, mostly of simple oxides on GaN. A change of insulator within one group's values was 0.63 eV off, against 1.03 eV for predicting no change, but among the metal oxides alone it was hardly better than predicting no change. Barriers for electrons failed the same check (1.6 eV off, no better than no change), and oxynitrides, the interface's own dipole and the other properties are unchecked.", "properties": {"barrier for holes": {"bar": "missed, with an error in a change of 0.63 eV, where 0.5 was allowed and predicting no change gives 1.03", "least_change_taken_as_resolved": "0.65 eV"}}, "failed": {"barrier for electrons": "an error in a change of 1.63 eV, against a bar of 0.50 and 1.60 for predicting no change"}}, "known_limit": "Against 12 measured cases on GaN and SiC, ten of this method's conduction edges were within about 0.8 eV, as often high as low. MgO's was about 3 eV too low, and that of an oxide of Al and Ti 1.5 eV too high. So a change in the barrier for electrons between insulators was no better than predicting none.", "caveats": ["By our own rule, a cell is partly crystallised if its cations' strongest Bragg peak is over half a perfect crystal's. Glassy ones have 0.15 to 0.4 of it, and some lie between.", "The hybrid's gaps of these glasses can miss those of real films by about 2 eV either way. Silica's is 9.9 eV against a measured 8.9 (Afanas'ev and Stesmans, 2000), and MgO's barriers on GaN are 2.3 eV for holes and 0.1 for electrons, against a measured 1.2 and 2.8 (Supardan and colleagues, 2019)."], "quench_ps": 13.8, "partly_crystallised": false, "density_g_cm3": 2.343, "optical_permittivity_zz": 2.137, "gap_ev": {"r2scan": 5.413, "hse06": 6.536, "dielectric_dependent_pbe0": 9.639, "dielectric_dependent_pbe0_with_vibrations": 9.567}, "cations": {"P": {"anions_around": 4.0, "median_bond_angstrom": 1.566}, "Y": {"anions_around": 6.429, "median_bond_angstrom": 2.278}}, "largest_force_left_ev_angstrom": 0.053, "structure_from_learned_potential": {"lattice_angstrom": [[12.554, 0.0, 0.0], [0.0, 12.554, 0.0], [0.0, 0.0, 12.554]], "sites_fractional": [["O", 0.3749, 0.4741, 0.8429], ["P", 0.2821, 0.013, 0.6686], ["O", 0.6866, 0.068, 0.2466], ["P", 0.6471, 0.2944, 0.9982], ["O", 0.1647, 0.0682, 0.6914], ["O", 0.8814, 0.8564, 0.9022], ["O", 0.2481, 0.3601, 0.3639], ["Y", 0.6631, 0.5591, 0.9504], ["O", 0.0171, 0.1678, 0.3703], ["O", 0.8564, 0.7969, 0.5604], ["P", 0.5188, 0.749, 0.7899], ["O", 0.224, 0.2172, 0.1386], ["O", 0.809, 0.9455, 0.0722], ["O", 0.3118, 0.6311, 0.9561], ["O", 0.441, 0.8864, 0.1626], ["O", 0.9473, 0.0269, 0.2445], ["O", 0.0499, 0.1319, 0.081], ["O", 0.0619, 0.3328, 0.2597], ["O", 0.3554, 0.4002, 0.5348], ["Y", 0.9957, 0.4742, 0.5275], ["O", 0.6879, 0.0131, 0.7133], ["O", 0.5647, 0.2275, 0.234], ["O", 0.5411, 0.882, 0.5417], ["Y", 0.3123, 0.0072, 0.9385], ["O", 0.1645, 0.4219, 0.5421], ["Y", 0.282, 0.4267, 0.6941], ["O", 0.8727, 0.7449, 0.3622], ["O", 0.8822, 0.2398, 0.2372], ["O", 0.7116, 0.8505, 0.4342], ["O", 0.578, 0.5274, 0.4882], ["O", 0.809, 0.6703, 0.8732], ["P", 0.2618, 0.4248, 0.4623], ["O", 0.9396, 0.7637, 0.7408], ["P", 0.5072, 0.1188, 0.9823], ["O", 0.0691, 0.563, 0.4], ["O", 0.6594, 0.5962, 0.3107], ["P", 0.7985, 0.3778, 0.4093], ["P", 0.5192, 0.3348, 0.1927], ["O", 0.1986, 0.2728, 0.7116], ["P", 0.2228, 0.1651, 0.7522], ["P", 0.9649, 0.748, 0.6124], ["O", 0.9664, 0.4079, 0.6973], ["O", 0.5823, 0.2093, 0.9298], ["O", 0.4402, 0.7655, 0.8852], ["O", 0.5988, 0.6661, 0.8144], ["O", 0.2187, 0.0256, 0.0754], ["P", 0.3808, 0.5151, 0.9559], ["O", 0.9679, 0.4645, 0.8982], ["O", 0.5522, 0.3433, 0.0723], ["P", 0.6772, 0.921, 0.7796], ["P", 0.0392, 0.052, 0.315], ["O", 0.6761, 0.3872, 0.9274], ["O", 0.2863, 0.7772, 0.5858], ["O", 0.3368, 0.1263, 0.7008], ["P", 0.975, 0.2686, 0.3052], ["P", 0.8023, 0.7639, 0.4509], ["O", 0.9187, 0.2965, 0.0112], ["P", 0.4402, 0.9317, 0.2701], ["P", 0.5826, 0.1033, 0.211], ["O", 0.222, 0.1428, 0.8689], ["P", 0.1746, 0.5989, 0.351], ["O", 0.9237, 0.34, 0.401], ["O", 0.1924, 0.5553, 0.2407], ["O", 0.5923, 0.4207, 0.251], ["O", 0.2679, 0.5484, 0.4268], ["O", 0.8164, 0.4662, 0.4895], ["O", 0.4514, 0.7283, 0.6897], ["O", 0.0952, 0.3978, 0.0453], ["O", 0.058, 0.8123, 0.5828], ["O", 0.3085, 0.9388, 0.7587], ["P", 0.0094, 0.3609, 0.973], ["P", 0.8453, 0.7697, 0.8205], ["O", 0.549, 0.8926, 0.3343], ["O", 0.6981, 0.9291, 0.9036], ["O", 0.5737, 0.0868, 0.086], ["O", 0.7324, 0.6623, 0.4872], ["O", 0.0577, 0.3139, 0.8606], ["P", 0.0331, 0.4222, 0.795], ["O", 0.0716, 0.9761, 0.4015], ["P", 0.1598, 0.1171, 0.1286], ["P", 0.6272, 0.6158, 0.4346], ["O", 0.5576, 0.7194, 0.421], ["P", 0.3255, 0.7029, 0.6662], ["O", 0.2651, 0.8273, 0.9545], ["P", 0.5835, 0.8439, 0.4416], ["O", 0.565, 0.8627, 0.7728], ["O", 0.4982, 0.024, 0.9106], ["O", 0.4078, 0.3555, 0.214], ["O", 0.2735, 0.7245, 0.782], ["P", 0.8148, 0.9563, 0.9554], ["O", 0.9625, 0.6307, 0.5988], ["O", 0.7198, 0.2965, 0.413], ["Y", 0.8785, 0.1298, 0.1028], ["O", 0.1902, 0.7186, 0.3625], ["O", 0.3197, 0.5882, 0.646], ["O", 0.7878, 0.4443, 0.2897], ["O", 0.7259, 0.2413, 0.0662], ["O", 0.7051, 0.5344, 0.1275], ["O", 0.496, 0.5517, 0.981], ["O", 0.4779, 0.0577, 0.262], ["P", 0.3154, 0.7381, 0.8988], ["O", 0.3488, 0.9232, 0.3452], ["O", 0.401, 0.1611, 0.012], ["P", 0.6902, 0.4973, 0.2395], ["O", 0.8564, 0.0596, 0.9169], ["O", 0.1448, 0.0734, 0.2497], ["O", 0.1334, 0.4852, 0.7756], ["Y", 0.219, 0.3872, 0.183], ["O", 0.7545, 0.8225, 0.7501], ["O", 0.2899, 0.9844, 0.5551], ["Y", 0.2036, 0.8665, 0.448], ["O", 0.3269, 0.4544, 0.0408]]}, "structure_after_r2scan": {"lattice_angstrom": [[12.473, -0.261, 0.021], [-0.261, 12.831, 0.383], [0.021, 0.383, 12.002]], "sites_fractional": [["O", 0.3733, 0.4731, 0.8626], ["P", 0.2786, 0.0099, 0.6751], ["O", 0.7122, 0.0714, 0.241], ["P", 0.6436, 0.3053, 0.9875], ["O", 0.1674, 0.0657, 0.7105], ["O", 0.884, 0.8771, 0.8855], ["O", 0.2547, 0.369, 0.3766], ["Y", 0.6721, 0.5677, 0.94], ["O", 0.0044, 0.1582, 0.3961], ["O", 0.8549, 0.7961, 0.5299], ["P", 0.5173, 0.7647, 0.7878], ["O", 0.2123, 0.2262, 0.121], ["O", 0.8076, 0.934, 0.0729], ["O", 0.319, 0.6288, 0.9687], ["O", 0.4231, 0.9189, 0.1245], ["O", 0.9394, 0.0291, 0.2577], ["O", 0.0404, 0.1253, 0.0757], ["O", 0.064, 0.3218, 0.2794], ["O", 0.3531, 0.4136, 0.5537], ["Y", 0.9922, 0.482, 0.5327], ["O", 0.6892, 0.0306, 0.695], ["O", 0.581, 0.2153, 0.2294], ["O", 0.5393, 0.8719, 0.4984], ["Y", 0.3216, 0.9912, 0.9689], ["O", 0.1591, 0.4257, 0.552], ["Y", 0.2758, 0.429, 0.715], ["O", 0.8691, 0.7258, 0.3337], ["O", 0.8775, 0.2351, 0.2527], ["O", 0.7073, 0.8293, 0.3895], ["O", 0.5762, 0.5134, 0.5005], ["O", 0.8091, 0.6908, 0.8667], ["P", 0.2611, 0.4343, 0.4748], ["O", 0.9365, 0.7857, 0.721], ["P", 0.5141, 0.1213, 0.9803], ["O", 0.0701, 0.5722, 0.3986], ["O", 0.658, 0.5771, 0.3074], ["P", 0.7953, 0.3689, 0.4246], ["P", 0.5204, 0.3166, 0.195], ["O", 0.2109, 0.2665, 0.7235], ["P", 0.2396, 0.1593, 0.7605], ["P", 0.9577, 0.7471, 0.5959], ["O", 0.9548, 0.4079, 0.7057], ["O", 0.5779, 0.2209, 0.9195], ["O", 0.4395, 0.7756, 0.889], ["O", 0.5996, 0.6878, 0.8134], ["O", 0.2112, 0.0303, 0.0911], ["P", 0.3904, 0.5204, 0.9731], ["O", 0.9621, 0.4678, 0.9084], ["O", 0.5485, 0.3422, 0.0686], ["P", 0.6774, 0.9363, 0.7653], ["P", 0.0319, 0.0552, 0.33], ["O", 0.6689, 0.4011, 0.9119], ["O", 0.2788, 0.7711, 0.5801], ["O", 0.3413, 0.1222, 0.6888], ["P", 0.9695, 0.2613, 0.3255], ["P", 0.7994, 0.7508, 0.4235], ["O", 0.926, 0.3005, 0.0376], ["P", 0.4403, 0.9304, 0.2452], ["P", 0.6053, 0.099, 0.204], ["O", 0.2564, 0.1354, 0.8818], ["P", 0.1793, 0.604, 0.3448], ["O", 0.9195, 0.3315, 0.4201], ["O", 0.1964, 0.5546, 0.2363], ["O", 0.5888, 0.405, 0.255], ["O", 0.2687, 0.5554, 0.4307], ["O", 0.8138, 0.4588, 0.497], ["O", 0.4473, 0.7406, 0.6868], ["O", 0.0977, 0.418, 0.0597], ["O", 0.059, 0.7984, 0.5561], ["O", 0.311, 0.9375, 0.7706], ["P", 0.0121, 0.3716, 0.9912], ["P", 0.8439, 0.7913, 0.8072], ["O", 0.5363, 0.8522, 0.2841], ["O", 0.6982, 0.9364, 0.895], ["O", 0.5994, 0.083, 0.0749], ["O", 0.7289, 0.6543, 0.4813], ["O", 0.0615, 0.3288, 0.8761], ["P", 0.0256, 0.4302, 0.8019], ["O", 0.0694, 0.9731, 0.4129], ["P", 0.1508, 0.1233, 0.1269], ["P", 0.6241, 0.5994, 0.4332], ["O", 0.5518, 0.6967, 0.4077], ["P", 0.3225, 0.7034, 0.6693], ["O", 0.2623, 0.815, 0.9705], ["P", 0.5791, 0.8202, 0.4039], ["O", 0.5623, 0.878, 0.7606], ["O", 0.4971, 0.0379, 0.9009], ["O", 0.4087, 0.3156, 0.2272], ["O", 0.2703, 0.7251, 0.7887], ["P", 0.8147, 0.9625, 0.9527], ["O", 0.9426, 0.6315, 0.6032], ["O", 0.7125, 0.2869, 0.4364], ["Y", 0.8698, 0.1312, 0.112], ["O", 0.2003, 0.7215, 0.346], ["O", 0.3218, 0.5904, 0.6597], ["O", 0.7861, 0.4305, 0.2942], ["O", 0.7262, 0.2548, 0.0559], ["O", 0.7088, 0.5212, 0.1212], ["O", 0.5064, 0.5623, 0.9855], ["O", 0.5053, 0.0406, 0.2622], ["P", 0.3157, 0.7368, 0.9089], ["O", 0.3512, 0.9189, 0.3271], ["O", 0.4167, 0.148, 0.0411], ["P", 0.6896, 0.4819, 0.239], ["O", 0.8529, 0.0709, 0.9207], ["O", 0.1347, 0.0952, 0.2608], ["O", 0.1232, 0.4988, 0.7709], ["Y", 0.2228, 0.3828, 0.1947], ["O", 0.7525, 0.8424, 0.7336], ["O", 0.2733, 0.9789, 0.5588], ["Y", 0.2029, 0.8635, 0.4393], ["O", 0.3457, 0.4611, 0.073]]}, "run_times": ["r²SCAN and HSE06 on the channel's crystal in our DFT code (4 atoms): 11 s on 16 vCPUs (Intel Xeon).", "melt, quench and vibrations of the glass with PET-MAD, 6 runs (112 atoms): 2,803 to 3,543 s each on 4 vCPUs (AMD EPYC).", "r²SCAN relaxation of the glass in our DFT code, 6 runs (112 atoms): 217 to 678 s each on 16 vCPUs (AMD EPYC).", "levels of the glass in our DFT code, once with HSE06 and twice with dielectric-dependent PBE0, 6 runs (112 atoms): 293 to 518 s each on 16 vCPUs (AMD EPYC, Intel Xeon).", "melt and quench of the insulator on the channel with PET-MAD, 10 runs (289 atoms): 969 to 1,765 s each on 16 vCPUs (AMD EPYC, Intel Xeon).", "r²SCAN relaxation of the stack in our DFT code, 10 runs (379 atoms): 657 to 1,881 s each on 16 vCPUs (Intel Xeon)."]}